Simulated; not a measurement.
{"formula": "BaMgSiO4", "space_group": "P6_3", "property": "Pockels effect", "method": {"name": "r²SCAN perturbation theory for χ⁽²⁾, the Raman tensors, the Born charges and the vibrations at Γ, in a clamped cell at 0 K and at low optical frequency", "program": "The DFT code, with our own scripts for combining those by Veithen, Gonze and Ghosez's formula", "known_error": "The error of these figures isn't known, since our tests against measurement counted no such run."}, "notes": ["The remaining notes are on the crystal's structure and ground state.", "The gap in r²SCAN is typically 20 to 30% too narrow, by our tests."], "values": {"largest_r_pm_per_V": null, "largest_n3r_pm_per_V": null, "largest_n3r_over_the_permittivity_along_the_field_pm_per_V": null}, "structure": {"cell": {"a": 9.128, "c": 8.757}, "sites": [["Ba", "2a", 0, 0, 0], ["Ba", "2b", "1/3", "2/3", 0.0172], ["Ba", "2b", "1/3", "2/3", 0.5247], ["Mg", "6c", 0.0124, 0.3317, 0.2132], ["Si", "6c", 0.0116, 0.3398, 0.8179], ["O", "6c", 0.0619, 0.3498, 0.9982], ["O", "6c", 0.0908, 0.236, 0.7326], ["O", "6c", 0.0939, 0.5343, 0.7568], ["O", "6c", 0.194, 0.7632, 0.3005]], "relaxed_in": "r²SCAN", "starting_structure": "a calculated one from the Materials Project"}, "ground_state": {"method": "r²SCAN", "program": "dft", "energy_above_hull_meV_per_atom": 22, "magnetic_order": "none"}, "notes_on_the_results": {"notes": ["This run failed a check, so its figures are only in these notes, as calculated, and aren't given as values. The clamped permittivity, which follows the same vibrations, rests on a polar vibration so soft, at 29 cm⁻¹, that a small error in the forces would change it by more than a fifth. That vibration's kinetic energy is 53% O and 39% Ba. The polar vibrations' springs are so weak, above all that of the one at 29 cm⁻¹, that an error of 0.06 eV/Å² in the force constants could change the result by more than a quarter.", "The electrons' response keeps r²SCAN's own gap, which is about 4.8 eV on its k-mesh, though a mesh can miss the band edges. The cell is clamped, as above its acoustic resonances, so the part that a piezoelectric strain adds is left out.", "r in pm/V, with its electrons' and its ions' parts in brackets, and x along a and z along c: r₄₁ = +4.49 (0.00, +4.49), r₃₃ = −3.01 (−0.67, −2.35), r₅₁ = −1.11 (+0.39, −1.50), r₁₃ = +0.40 (+0.39, +0.01), and symmetry gives the rest.", "The largest coefficient for any polarisation of the light and direction of the field is 4.84 pm/V, for light polarised at θ = 42° from z, at any φ, and a field at θ = 72° and at the light's φ plus 76°. The clamped permittivity along that field is 18.4.", "Of that coefficient, taken as positive, the electrons give −0.02 pm/V and the ions +4.86. The ions' largest part comes from the vibration at 29 cm⁻¹ (+4.81 pm/V, with its kinetic energy 53% on O and 39% on Ba). With the force constants stiffer by an assumed error of 0.06 eV/Å², the largest r would be about 2.77 pm/V. With them as much softer, it could change far more.", "The electrons' refractive index n at low frequency is 1.672 for light polarised across c and 1.673 along it. A field E changes the refractive index n by −n³rE/2.", "The product n³r reaches 22.6 pm/V, for about the same light and field as r.", "The ratio of n³r to the clamped permittivity along the field reaches 1.38 pm/V, for light polarised at θ = 30° from z, at any φ, and a field at θ = 33° and at the light's φ plus 76°. There n is 1.673, the clamped permittivity is 13.5, and r is 4.01 pm/V, of which the electrons give +0.29 pm/V and the ions +3.72. The ions' largest part comes from the vibration at 29 cm⁻¹ (+2.43 pm/V, with its kinetic energy 53% on O and 39% on Ba). With the force constants stiffer by an assumed error of 0.06 eV/Å², the r in the largest n³r over the permittivity would be about 2.92 pm/V. With them as much softer, it could change far more."]}, "run_times": {"this_property": ["r²SCAN DFPT Raman tensors and χ⁽²⁾ with their ground state (42 atoms, 2×2×2 k-mesh, 3×3×3 k-mesh for the density and further k-points of its own for the field's response): 2.5 min on 16 vCPUs (Intel Xeon).", "r²SCAN DFPT Γ-point phonons, permittivity and Born charges with their ground state (42 atoms, 3×3×3 k-mesh, further k-points of its own for the field's response): 3.3 min on 16 vCPUs (AMD EPYC).", "Together these used 92 vCPU-minutes."]}}